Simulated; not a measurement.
{"formula": "LaAg4Al", "space_group": "F-43m", "property": "Bader charges", "method": {"name": "r²SCAN, with Bader's analysis of the density", "program": "our DFT code", "known_error": "In our tests on over 100 crystals, our DFT code's and VASP's mean charges of an element differed by 0.01 e in the median, and by about 0.3 e at most, in perchlorates, where our DFT code's match a calculation with all the electrons."}, "notes": ["A Bader charge is not an oxidation state: in a salt it's usually smaller, and in an alloy it also counts how the atoms share the space.", "Our own script averages the atoms' charges, and gives any maximum of the density on a bond between two like atoms of a non-metal or metalloid to those atoms.", "The remaining notes are on the crystal's structure and ground state.", "In an intermetallic compound, boride, carbide or silicide of a transition metal, the gap in r²SCAN can be too wide as well as too narrow."], "caution": "The crystal's structure or ground state is in some doubt; see the notes after the results.", "values": {"mean_charges_e": {"La": 1.5, "Ag": -0.36, "Al": -0.07}, "mean_basin_volumes_Å3": {"La": 21.9, "Ag": 19.7, "Al": 22.4}}, "structure": {"cell": {"a": 7.898}, "sites": [["La", "4a", 0, 0, 0], ["Ag", "16e", 0.6243, 0.6243, 0.6243], ["Al", "4c", 0.25, 0.25, 0.25]], "relaxed_in": "r²SCAN", "starting_structure": "a calculated one from the Alexandria database"}, "ground_state": {"method": "r²SCAN", "program": "our DFT code", "energy_above_hull_meV_per_atom": 100, "magnetic_order": "none"}, "notes_on_the_results": {"notes": ["The remaining notes are on the crystal's structure and ground state.", "Another structure of this formula, one built by analogy with a form of LaCu₄Al, in space group Cmmm, lies 92 meV per atom below the crystal."]}, "run_times": {"this_property": ["Our DFT code, r²SCAN single point with Bader charges (6 atoms, 7×7×7 k-mesh): 10 s on 4 vCPUs (Intel Xeon)."]}}